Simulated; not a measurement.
{"formula": "YCd4O(BO3)3", "space_group": "Cm", "property": "the band gap in LAK, TASK, mTASK or HLE17, semilocal stand-ins for a hybrid", "method": {"name": "a meta-GGA made for gaps, starting from the crystal as relaxed in r²SCAN", "program": "VASP 6.6.1", "settings": {"functional": "LAK"}, "run_in": "LAK", "in_general": "Each meta-GGA is self-consistent on the ground state's structure and magnetic order, without spin–orbit coupling. In our tests against measured gaps, mean errors for s–p semiconductors and wide-gap insulators were: TASK +0.1 and −0.5 eV, mTASK +0.4 and +0.5, LAK −0.2 and −2.4, HLE17 −0.3 and −1.7, and r²SCAN −0.6 and −2.5. All were low for oxides with empty d shells, and TASK averaged −0.7 in oxides and fluorides. VASP gives the levels, and our own scripts find the band edges. Any check in GPAW calls Libxc through a wrapper of our own for LAK and HLE17, and makes some of its PAW files afresh."}, "values": {"band_gap_in_LAK_in_eV": 2.86, "excess_of_the_least_direct_gap_over_the_band_gap_in_LAK_in_eV": 0.14}, "structure": {"cell": {"a": 7.924, "b": 15.726, "c": 3.491, "beta": 99.99}, "sites": [["Y", "2a", 0.0006, 0, -0.0041], ["Cd", "4b", 0.1401, 0.3882, 0.3351], ["Cd", "4b", 0.2615, 0.184, 0.6337], ["B", "2a", 0.3693, 0, 0.7062], ["B", "4b", 0.4513, 0.3039, 0.0868], ["O", "2a", 0.195, 0, 0.5832], ["O", "2a", 0.8236, 0, 0.4231], ["O", "4b", 0.0879, 0.1417, 0.0681], ["O", "4b", 0.2901, 0.324, 0.8919], ["O", "4b", 0.4556, 0.0763, 0.7671], ["O", "4b", 0.476, 0.2323, 0.3129]], "relaxed_in": "r²SCAN", "starting_structure": "a measured one from the Crystallography Open Database"}, "notes_on_the_results": {"notes": ["Band gap in LAK, by VASP, on the structure that r²SCAN gave: 2.86 eV, indirect, from the zone-boundary point k = (0, 1, 0) to Γ. The least direct gap is 3.01 eV, at Γ. Here k is in the reciprocal axes of the conventional cell.", "Band gap in r²SCAN itself, by our DFT code in the ground state: 2.66 eV, indirect, from the zone-boundary point k = (0, 1, 0) to Γ."]}, "run_times": {"this_calculation": ["VASP, LAK ground state and band-edge search (18 atoms, 48 k-points): 5.0 min on 16 vCPUs (AMD EPYC)."]}}